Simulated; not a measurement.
{"series": "β-Hydride elimination from tBu in MH(tBu), in the gas", "what_changes": "the central atom, M", "about": "These values are gathered from the members' own records, and the series may have further members that aren't given here. A pair of members is compared in the methods that have both. The methods disagree on it if two put it in opposite orders, each by more than any stated margin, and it's otherwise too close to tell if one is within that margin. Signs are counted likewise. A percentage is null where the mean size is within the margin. Agreement between methods doesn't show that they're right.", "quantities": [{"quantity": "the reaction's enthalpy at 298 K, in kJ/mol", "methods_and_checks": ["Single points, in Gaussian bases, on PBE0-D3(BJ) structures, with shared vibrational and spin–orbit terms. CCSD(T) is in a triple-zeta basis, with MP2's correction to quadruple zeta. A member may never have been made. The check that follows covers only the members that are marked as within it. On 16 measured enthalpies of reductive elimination (of H2, CH4, SiH4 or a halogen, mostly from groups 13 and 14), ωB97M-V is off by a mean of 11 kJ/mol (3.7%), and passes the marks that were set beforehand."], "members": [{"member": "ZnH(tBu)", "ωB97M-V": 67.3, "PBE0-D3(BJ)": 79.1, "r²SCAN-D4": 73.1, "ωB97M(2)": 75.0, "CCSD(T)": 81.8}, {"member": "SeH(tBu)", "note": "The DFT code warned of the saddle in ωB97M-V (changed spin), so that method's value is less sure. Its own record has more doubts.", "ωB97M-V": 75.8, "PBE0-D3(BJ)": 84.2, "r²SCAN-D4": 77.1, "ωB97M(2)": 81.1, "CCSD(T)": 78.6}, {"member": "TeH(tBu)", "note": "In ωB97M-V, the saddle is a mixture of spins (⟨S²⟩ is 0.74, against 0.00 for a pure singlet), and its energy isn't corrected for that. Its own record has more doubts.", "ωB97M-V": 77.3, "PBE0-D3(BJ)": 86.8, "r²SCAN-D4": 79.0, "ωB97M(2)": 83.3, "CCSD(T)": 82.5}], "agreement": {"margin": 4.0, "all methods": {"on_each_member's_sign": {"agree": 3, "disagree": 0}, "on_each_pair's_order": {"agree": 0, "disagree": 0, "too_close_to_tell": 3}}, "PBE0-D3(BJ) against ωB97M-V": {"on_each_member's_sign": {"agree": 3, "disagree": 0}, "on_each_pair's_order": {"agree": 2, "disagree": 0, "too_close_to_tell": 1}, "mean_difference": 9.9, "mean_absolute_difference_as_percent_of_the_mean_size": 13.5, "mean_absolute_difference_in_changes_between_members_as_percent_of_their_mean_size": 34.0}, "r²SCAN-D4 against ωB97M-V": {"on_each_member's_sign": {"agree": 3, "disagree": 0}, "on_each_pair's_order": {"agree": 1, "disagree": 0, "too_close_to_tell": 2}, "mean_difference": 2.93, "mean_absolute_difference_as_percent_of_the_mean_size": 4.0, "mean_absolute_difference_in_changes_between_members_as_percent_of_their_mean_size": 45.0}, "ωB97M(2) against ωB97M-V": {"on_each_member's_sign": {"agree": 3, "disagree": 0}, "on_each_pair's_order": {"agree": 2, "disagree": 0, "too_close_to_tell": 1}, "mean_difference": 6.33, "mean_absolute_difference_as_percent_of_the_mean_size": 8.6, "mean_absolute_difference_in_changes_between_members_as_percent_of_their_mean_size": 24.0}, "CCSD(T) against ωB97M-V": {"on_each_member's_sign": {"agree": 3, "disagree": 0}, "on_each_pair's_order": {"agree": 0, "disagree": 0, "too_close_to_tell": 3}, "mean_difference": 7.5, "mean_absolute_difference_as_percent_of_the_mean_size": 10.2, "mean_absolute_difference_in_changes_between_members_as_percent_of_their_mean_size": 117.0}}}, {"quantity": "the saddle point's enthalpy over the separate reactants at 298 K, in kJ/mol", "methods_and_checks": ["Single points, in Gaussian bases, on PBE0-D3(BJ) structures, with shared vibrational and spin–orbit terms. CCSD(T) is in a triple-zeta basis, with MP2's correction to quadruple zeta. A member may never have been made. The check that follows covers only the members that are marked as within it. A check on 9 measured activation energies (of β-hydride elimination from alkyls of B, Al and Ga, and of the decay of SiH4, Si2H6 and GeH4) missed its marks, as only 5 gave a saddle in PBE0. With ωB97M-V added for such saddles, 9 of the same cases give one, and ωB97M-V is off by a mean of 10 kJ/mol (6.3%), and most on Si2H6, whose saddle lies under its products. Its changes between like molecules are 83% off, and too few are clear for a verdict."], "members": [{"member": "ZnH(tBu)", "ωB97M-V": 187.5, "PBE0-D3(BJ)": 181.1, "r²SCAN-D4": 168.2, "ωB97M(2)": 189.7, "CCSD(T)": 185.7}, {"member": "SeH(tBu)", "note": "The DFT code warned of the saddle in ωB97M-V (changed spin), so that method's value is less sure. The DFT code warned of the saddle in ωB97M(2) (changed spin), so that method's value is less sure. The DFT code warned of the saddle in r²SCAN-D4 (changed spin), so that method's value is less sure.", "ωB97M-V": 232.4, "PBE0-D3(BJ)": 208.4, "r²SCAN-D4": 188.0, "ωB97M(2)": 236.4, "CCSD(T)": 227.0}, {"member": "TeH(tBu)", "note": "In ωB97M-V, the saddle is a mixture of spins (⟨S²⟩ is 0.74, against 0.00 for a pure singlet), and its energy isn't corrected for that. CCSD(T) is unsure for the saddle, whose T1 diagnostic is 0.058.", "ωB97M-V": 204.5, "PBE0-D3(BJ)": 178.4, "r²SCAN-D4": 156.4, "ωB97M(2)": 220.3, "CCSD(T)": 192.0}], "agreement": {"margin": 4.0, "all methods": {"on_each_member's_sign": {"agree": 3, "disagree": 0}, "on_each_pair's_order": {"agree": 2, "disagree": 1}}, "PBE0-D3(BJ) against ωB97M-V": {"on_each_member's_sign": {"agree": 3, "disagree": 0}, "on_each_pair's_order": {"agree": 2, "disagree": 0, "too_close_to_tell": 1}, "mean_difference": -18.8, "mean_absolute_difference_as_percent_of_the_mean_size": 9.0, "mean_absolute_difference_in_changes_between_members_as_percent_of_their_mean_size": 43.9}, "r²SCAN-D4 against ωB97M-V": {"on_each_member's_sign": {"agree": 3, "disagree": 0}, "on_each_pair's_order": {"agree": 2, "disagree": 1}, "mean_difference": -37.3, "mean_absolute_difference_as_percent_of_the_mean_size": 17.9, "mean_absolute_difference_in_changes_between_members_as_percent_of_their_mean_size": 64.1}, "ωB97M(2) against ωB97M-V": {"on_each_member's_sign": {"agree": 3, "disagree": 0}, "on_each_pair's_order": {"agree": 3, "disagree": 0}, "mean_difference": 7.33, "mean_absolute_difference_as_percent_of_the_mean_size": 3.5, "mean_absolute_difference_in_changes_between_members_as_percent_of_their_mean_size": 30.3}, "CCSD(T) against ωB97M-V": {"on_each_member's_sign": {"agree": 3, "disagree": 0}, "on_each_pair's_order": {"agree": 3, "disagree": 0}, "mean_difference": -6.57, "mean_absolute_difference_as_percent_of_the_mean_size": 3.2, "mean_absolute_difference_in_changes_between_members_as_percent_of_their_mean_size": 23.8}}}]}